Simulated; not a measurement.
{"formula": "Na3DyY2S6", "space_group": "C2/m", "property": "refractive index and optical absorption", "method": {"name": "r²SCAN by independent particles, moved to HSE06's gap, without excitons, local fields, phonons or spin–orbit coupling", "program": "our DFT code", "known_error": "We have no test with 4f electrons held in the core, and in our tests on 54 other crystals with direct gaps over 1.2 eV, it missed the refractive index measured below the gap by 3% on average."}, "notes": ["The 4f electrons of Dy are held in the core, so every transition from or to them is missing, and the real crystal can absorb light below these onsets.", "The onsets share the error of HSE06's gap. In our tests on six semiconductors with 4f electrons in the core, HSE06's gap was narrower than the measured one, mostly an edge of absorption, by 0.35 eV on average and by up to 0.6.", "Coordinates of k are in the reciprocal axes of the conventional cell.", "The remaining notes are on the crystal's structure and ground state.", "Dy is calculated as trivalent, with its 4f electrons held in the core, so their moment and levels are left out. Its PAW file is pslibrary's, regenerated with an added f projector that was set by agreement with VASP.", "The gap in r²SCAN is usually too narrow, but the 4f levels that are left out, above all Pr's and Tb's, can really lie inside a wide gap, and make the real one narrower still."], "structure": {"cell": {"a": 6.882, "b": 11.922, "c": 7.003, "beta": 109.12}, "sites": [["Na", "2a", 0, 0, 0], ["Na", "4g", 0, 0.3333, 0], ["Dy", "2d", 0, 0.5, 0.5], ["Y", "4h", 0, 0.1666, 0.5], ["S", "4i", 0.2432, 0, 0.7285], ["S", "8j", 0.2426, 0.3335, 0.7284]], "relaxed_in": "r²SCAN", "starting_structure": "a calculated one from the Alexandria database"}, "values": {"refractive_index_at_long_wavelengths": 2.2, "electronic_permittivity": 4.86, "refractive_index_at_589_nm": 2.31, "refractive_index_at_589_nm_by_polarisation": {"perpendicular to the ab plane": 2.22, "along b": 2.35, "along a": 2.35}, "birefringence_at_long_wavelengths": 0.107, "birefringence_at_589_nm": 0.132, "abbe_number": 16, "onset_of_direct_absorption_at_1_per_μm_eV": 4.07, "onset_above_band_gap_eV": 0.83, "onset_of_direct_absorption_at_10_per_μm_eV": 4.12, "direct_absorption_at_589_nm_per_μm": 0, "efficiency_of_an_ideal_solar_cell_0.5_μm_thick_by_direct_absorption_percent": 0.0}, "ground_state": {"method": "r²SCAN", "program": "our DFT code", "energy_above_hull_meV_per_atom": 0, "magnetic_order_without_4f_moments": "none"}, "notes_on_the_results": {"notes": ["Every transition is moved up by 0.58 eV, which makes the least direct gap 3.61 eV, as in HSE06. The band gap in HSE06 is 3.24 eV, and without phonons nothing is absorbed between the two.", "The transition across r²SCAN's least direct gap, at a point near k = (0, 0.85, 0), is forbidden or nearly so: its Kane energy 2|p|²/m is under 0.01 eV. The first transition at that point whose mean Kane energy is 1 eV or more lies 0.55 eV higher.", "Direct absorption that is under 1 per μm, but can still matter in a thick piece, begins at the least direct gap of 3.61 eV.", "The polarisations' onsets lie close together: their spread, from where one reaches 1 per μm to where all do, is 0.01 eV.", "Up to 11 eV, the mean ε₂, smoothed by 0.1 eV, has peaks of 9.0 at 4.6 eV and 9.3 at 7.2 eV."]}, "run_times": {"this_property": ["Our DFT code, HSE06 single point with band energies (12 atoms, 36 k-points, bands at 4 k-points): 1.7 min on 16 vCPUs (Intel Xeon).", "Our DFT code, r²SCAN single point with independent-particle optics (12 atoms, 4×4×4 k-mesh, 114 bands, k·p interpolation between the k-points): 4.2 min on 4 vCPUs (Intel Xeon).", "Our DFT code, r²SCAN single point with independent-particle optics (12 atoms, 4×4×4 k-mesh, 1 k-point for the optics, 39 empty bands): 26 s on 4 vCPUs (Intel Xeon).", "Together these used 46 vCPU-minutes."]}}